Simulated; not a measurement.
{"formula": "ScPoI", "space_group": "Pmmn", "property": "orbital make-up of the electronic states", "method": {"name": "r²SCAN+rVV10, with Löwdin's projections of the states", "program": "our DFT code", "known_error": "In our tests on 61 crystals, our DFT code and VASP agreed within 0.05 eV on a centre and 1 point on a share nine times in ten, but another choice of orbitals often changes a share by 10 to 60% of itself, and typically moves a centre by 0.1 eV, or by 0.3 for an early metal's d and 0.7 for a metal's p."}, "notes": ["Our DFT code projects the states on free atoms' orbitals, made orthogonal by Löwdin's method, and our own script averages over energy, so counts and shares are approximate.", "A shell's centre is the mean energy of the middle 80% of its filled states, over all its element's atoms, and its marks are the means around their 10% and 90% points. Its count includes its share of the bonds, so a formally empty shell has one too.", "Energies are from the valence-band top, and states are counted down to −17 eV. A shell may have gaps between its marks, so its centre is a mean and needn't be a level. Weight in a distant band can pull a mark far out, and the centre too.", "The shares of the highest filled and the lowest empty state are means over any states that are degenerate with them. Those within 0.3 eV can differ, since a flatter band nearby can outweigh that state.", "The rest of the states lies in shells that aren't named, such as most elements' outer s, or in no orbital, as between the atoms. Most metals' empty p shells aren't projected on, so their neighbours' counts and shares take in part of that weight.", "The d shell of Sc is wide enough to take in part of the neighbours' states, so its weight in the filled states can be too high.", "These states are calculated without spin–orbit coupling, which would split I 5p and Po 6p, and could mix or swap the make-up of the band edges.", "The remaining notes are on the crystal's structure and ground state.", "Nearly all the compounds of Po from which the hull is built are copies of like elements' compounds, so a missing competing phase is likelier than usual.", "The ground state's two gaps alone don't show whether spin–orbit coupling has inverted the bands.", "Without spin–orbit coupling, the gap in r²SCAN+rVV10 of a compound of Pb, Bi or Po can be far wider than the real one, as it is in PbTe and Bi₂Te₃.", "With spin–orbit coupling a gap in r²SCAN+rVV10 is usually too narrow, unless the bands are inverted, so it needn't be nearer the real one than the gap without."], "structure": {"origin_choice": 2, "cell": {"a": 4.12, "b": 5.991, "c": 8.464}, "sites": [["Sc", "2a", 0.25, 0.25, 0.1279], ["Po", "2b", 0.25, 0.75, 0.1288], ["I", "2b", 0.25, 0.75, 0.6315]], "relaxed_in": "r²SCAN+rVV10", "starting_structure": "a guess, made by putting other elements into another crystal's structure, with its cell estimated from like compounds, by learned potentials and a fit to DFT's volumes"}, "values": {"filled_shells": {"Sc 3d": {"electrons_per_atom": 1.7, "centre_eV": -2.55, "lower_mark_eV": null, "upper_mark_eV": -1.2}, "Po 6p": {"electrons_per_atom": 4.6, "centre_eV": -2.38, "lower_mark_eV": -4.1, "upper_mark_eV": -1.1}, "I 5p": {"electrons_per_atom": 5.3, "centre_eV": -3.05, "lower_mark_eV": -4.3, "upper_mark_eV": -1.6}}, "shares_within_0.3_eV_of_the_valence_band_top_percent": {"Po 6p": 64, "Sc 3d": 19, "I 5p": 15, "the rest": 2}, "shares_within_0.3_eV_of_the_conduction_band_bottom_percent": {"Sc 3d": 87, "Po 6p": 4, "I 5p": 4, "the rest": 5}, "shares_of_the_highest_filled_state_percent": {"Po 6p": 67, "I 5p": 18, "Sc 3d": 14, "the rest": 1}, "shares_of_the_lowest_empty_state_percent": {"Sc 3d": 88, "Po 6p": 4, "I 5p": 3, "the rest": 5}}, "ground_state": {"method": "r²SCAN+rVV10", "program": "our DFT code", "energy_above_hull_meV_per_atom": 11, "magnetic_order": "none"}, "notes_on_the_results": {"notes": ["Part of Sc 3d lies far down, among the s bands, which pull its lower mark down to −7.0 eV, so that isn't given as a value."]}, "run_times": {"this_property": ["Our DFT code, r²SCAN+rVV10 single point with density of states (6 atoms, 140 k-points, 980-point k-mesh for the density of states): 47 s on 16 vCPUs (Intel Xeon)."]}}